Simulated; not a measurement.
{"formula": "CaLaCo2Ge4", "space_group": "Amm2", "property": "altermagnetism and spin splitting", "method": {"name": "r²SCAN", "program": "dft", "known_error": "Its classing of a given order agreed with a second analysis for all 137 antiferromagnets in our tests, so it is as sure as the calculated order and structure."}, "notes": ["The remaining notes are on the crystal's structure and ground state.", "r²SCAN puts the magnetic metals Cr, Fe and Co too low in energy beside many of their compounds, so one that has been made can seem unstable, most of all where that element is among its competing phases."], "caution": "The crystal's structure or ground state is in some doubt; see the notes after the results.", "values": {"is_altermagnet": false, "largest_spin_moment_within_a_sphere_μB": 0.9}, "structure": {"cell": {"a": 4.159, "b": 4.301, "c": 16.799}, "sites": [["Ca", "2a", 0, 0, 0], ["La", "2b", 0.5, 0, 0.2178], ["Co", "2a", 0, 0, 0.7882], ["Co", "2b", 0.5, 0, 0.4252], ["Ge", "2a", 0, 0, 0.3601], ["Ge", "2a", 0, 0, 0.6503], ["Ge", "2b", 0.5, 0, 0.5605], ["Ge", "2b", 0.5, 0, 0.8599]], "relaxed_in": "r²SCAN", "starting_structure": "a calculated one from the Open Quantum Materials Database"}, "ground_state": {"method": "r²SCAN", "program": "dft", "energy_above_hull_meV_per_atom": 34, "magnetic_order": "antiferromagnetic"}, "notes_on_the_results": {"notes": ["In the calculated order, spins are opposed in all of the Co1–Co1 pairs at 4.16 Å and in all at 4.30 Å. An element's sites are numbered as they come in the structure. The real crystal's pattern can be another.", "It isn't an altermagnet, since a translation takes one spin's atoms to the other's, which makes the two spins' bands the same at every k-point. None of the orders that were searched is one.", "The remaining notes are on the crystal's structure and ground state.", "Only some starts reach its moments, and DFT often gives such a metal moments that the real one lacks, so this one's may not be real."]}}